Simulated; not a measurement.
{"reaction": "[La(SO₄)(H₂O)₈]⁺ + SO₄²⁻ ⇌ [La(SO₄)₂(H₂O)₇]⁻ + H₂O", "what": "Binding of SO₄²⁻, to give La(III) with 2 × sulfate, at a net charge of −1", "ligand": {"name": "sulfate", "as_a_neutral_molecule": "H₂SO₄", "SMILES_without_its_movable_protons,_and_with_its_donors_numbered": "[O-:1]S([O-:2])(=[O:3])=[O:4]"}, "about": "An equilibrium in water at 25 °C and infinite dilution, of the sort that decides what wet etches, cleans and polishes dissolve and keep in solution. A complex here has one central atom, and is given in its lowest form found, with whatever number of bound waters that has. Ions and ligands are crossed to fill series, so many of these species would really precipitate, polymerise or react further, or form too slowly to be seen, and none of that is considered.", "series": ["Binding of SO₄²⁻, to give M(III) with 2 × sulfate, at a net charge of −1", "Binding of L, with a charge of −2, to give La(III) with 2 × L, at a net charge of −1", "Binding of SO₄²⁻, to give La(III) with n × sulfate, at a net charge of +3 − 2n"], "method": {"solvent": "There are two models of the water, both inside a continuum. The fuller one gives each solute 12 explicit outer waters, beyond any that are bound to its centre. The other has no outer waters. The continuum has no hydrogen bonds, and hydrates small or highly charged ions too weakly, so without outer waters a reaction that neutralises charge is often too favourable by many powers of ten.", "structures": "The learned potential OrbMol-v2, with a cheap continuum and corrections from DFT, searched the number of bound waters, the donors, the protons' places, the shape and the conformation. The lowest forms were then relaxed in B3LYP-D4 by PySCF, in C-PCM water with SMD's radii, with def2-SVP on H to F, def2-TZVP on heavier atoms (less the main groups' f functions), and diffuse functions on N, chalcogens and halogens. They were ranked by their free energy in ωB97M-V, the main method, less 8 kJ/mol for each bound water, which is our estimate of its gain from outer waters. The lowest was given outer waters, as were any close second and any likely form with one or two more bound waters, which may last only among outer ones. The lowest of those was then taken, by that method and the potential's vibrations, or by DFT's own where those were in doubt. It's used in every method. The model with no outer waters uses the form from which that cluster was begun, which needn't be its own lowest. Except under its clusters, a species is described below as it is with no outer waters.", "outer_waters": "The learned potential searched about 250 arrangements of the outer waters on that form, and B3LYP-D4 relaxed the whole of the likeliest cluster in which the solute keeps its protons and ligands. Its vibrations are from one-sided differences of DFT's forces, less the potential's estimate of their anharmonic error. A solute X has the chemical potential of X(H₂O)₁₂, less that of (H₂O)₁₂ at a twelfth of the liquid's concentration. One minimum so stands for the liquid's many arrangements. Bound waters may come off as it relaxes, which leaves more than 12 outer ones, and those further ones are subtracted at water's own chemical potential. The solute's conformation isn't searched again among the waters, so it may keep an inner hydrogen bond that they would really open. A free ligand, or an ion with only water's ligands, usually has the mean of two or three independent searches. Any CCSD(T) value with outer waters is ωB97M-V's, plus what CCSD(T) changes in the reaction without them, in which each proton is for this counted as H₃O⁺ less H₂O. There is none if a species has another form among the waters.", "free_energies": "All methods share the terms for nuclear motion: a rigid rotor with B3LYP-D4's unscaled harmonic vibrations, from differences of its forces, with Grimme's free-rotor entropy for modes under about 100 cm⁻¹. Small imaginary wavenumbers, which waters' nearly free turns often give, count as real. The terms include the spin's multiplicity and the symmetry number, which for a complex and its clusters is that of its donors on the nearest ideal polyhedron, halved if it's chiral and its ligand isn't. A linear complex has the whole molecule's, if that is larger. Other forms, conformers and orbital degeneracy aren't counted. Solutes are at 1 mol/L, and water is the pure liquid.", "stand_ins": "So it searched again, with a closed-shell element standing in for the centre, for the forms and outer waters of [La(SO₄)(H₂O)₈]⁺, and for the forms and outer waters of [La(SO₄)₂(H₂O)₇]⁻. DFT relaxed both results with the real element, and the second was taken if it was clearly lower or a new form.", "energies": "Final energies are single points by PySCF, in the def2-TZVPD basis with density fitting, in SMD's continuum of water at 25 °C, with SMD18's radii for Br and I and at least 2 Å for each metal. Elements past Kr have def2's scalar-relativistic core potentials, and there is no other relativity, no spin–orbit coupling and no counterpoise correction. The second continuum is C-PCM, with 1.2 times the van der Waals radii (1.32 Å for H, and at least 2.4 Å for metals) and no surface tensions. The values in a vacuum are on the same structures. There most ions with two or more negative charges don't bind their last electrons, which only the basis holds in.", "water": "With outer waters, a water molecule's chemical potential is the step from (H₂O)₁₂ to (H₂O)₁₃, by the means of about 16 searches of each. Without them, it's that of one molecule in the continuum, at 55.34 mol/L.", "properties": "Charges, spins and Wiberg's bond orders are of ωB97M-V's orbitals in SMD, in intrinsic atomic orbitals that are built on the free atoms' Hartree–Fock orbitals. The frontier levels are that calculation's too, where the lowest empty one is often a diffuse state, and the dipole is about the centre of mass.", "tests": "Of 464 species that were searched again with twice the starts, 13 came out over 14 kJ/mol lower with outer waters, which is 2.5 powers of ten in a constant, and 13 as much higher. The largest fall was 25 kJ/mol. Of 925 searches of outer waters on ions that had several, 1 ended over 25 kJ/mol above their middle one, or the lower of two. Such a stray is left out, but wouldn't be noticed in a complex with a ligand, which nearly always has only one. In 189 reactions with no outer waters, ωB97M-V/def2-QZVPPD was 2.9 kJ/mol from the main method on average (4.2% of their free energies' mean size). In 189 reactions with no outer waters, ωB97M-V by Psi4 was 0.9 kJ/mol from the main method on average (1.3% of their free energies' mean size).", "runs": "The runs below include those on rival forms, whose warnings needn't apply to the forms that are used."}, "results": [{"model": "with 12 outer waters", "equation": "[La(SO₄)(H₂O)₈]⁺ + SO₄²⁻ ⇌ [La(SO₄)₂(H₂O)₇]⁻ + H₂O", "known_error": "Against 553 binding constants that were measured, or follow from measured constants, ωB97M-V's values with 12 outer waters were 2.5 powers of ten off on average (50% of their mean size), with a mean error of +1.8. The other methods' average misses were: PBE0-D3(BJ) 3.3, r²SCAN-D4 2.9, CCSD(T) 2.5 (on 131). Between like-charged cases that differ only in the ion or the ligand, the 2741 changes were off by 67% of their measured mean size, and 92% of the 1754 of a power of ten or more had the right sign. Within one oxidation state, the 2708 changes were off by 67% of their measured mean size, and 92% of the 1736 of a power of ten or more had the right sign. The check of ωB97M-V, whose marks were 2 powers of ten, 50% and 85%, was missed. For the 270 with a ligand that we class, like this one, as binding by one donor, the mean error was +0.3, with a standard deviation of 1.9. For the 7 with this case's charges, the mean error was +0.3, with a standard deviation of 2.8. For the 10 with this ion, the mean error was +0.7, with a standard deviation of 3.6. For the 24 with this ligand, the mean error was +0.9, with a standard deviation of 1.7.", "scatter": "Independent searches of one solute's outer waters scatter by about 6 kJ/mol, which here is a standard deviation of about 1.5 in the value.", "log₁₀ K of binding": {"ωB97M-V": 2.0, "PBE0-D3(BJ)": 3.5, "r²SCAN-D4": 2.5}, "agreement": "The 3 methods agree in sign, and span 1.5, or 75% of ωB97M-V's value. They share the structures and the model of the water, whose errors aren't in that spread."}, {"model": "with no outer waters", "equation": "[La(SO₄)(H₂O)₈]⁺ + SO₄²⁻ ⇌ [La(SO₄)₂(H₂O)₇]⁻ + H₂O", "known_error": "Against 553 binding constants that were measured, or follow from measured constants, ωB97M-V's values with no outer waters were 9.3 powers of ten off on average (185% of their mean size), with a mean error of +9.3. The other methods' average misses were: PBE0-D3(BJ) 10.0, r²SCAN-D4 10.1, LC-ωPBE-D3(BJ) 10.4, CCSD(T) 9.1 (on 188). Between like-charged cases that differ only in the ion or the ligand, the 2741 changes were off by 121% of their measured mean size, and 93% of the 1754 of a power of ten or more had the right sign. Within one oxidation state, the 2708 changes were off by 120% of their measured mean size, and 93% of the 1736 of a power of ten or more had the right sign. The check of ωB97M-V, whose marks were 2 powers of ten, 50% and 85%, was missed. For the 270 with a ligand that we class, like this one, as binding by one donor, the mean error was +6.9, with a standard deviation of 5.1. For the 7 with this case's charges, the mean error was +9.1, with a standard deviation of 3.3. For the 10 with this ion, the mean error was +6.9, with a standard deviation of 5.5. For the 24 with this ligand, the mean error was +8.6, with a standard deviation of 3.5.", "log₁₀ K of binding": {"ωB97M-V": 7.3, "PBE0-D3(BJ)": 7.5, "r²SCAN-D4": 8.4, "LC-ωPBE-D3(BJ)": 7.0}, "agreement": "The 4 methods agree in sign, and span 1.4, or 19% of ωB97M-V's value. They share the structures and the model of the water, whose errors aren't in that spread.", "in_another_continuum": {"ωB97M-V in C-PCM": 14.2}}], "free_energy's_parts_kJ_per_mol": {"ωB97M-V energy in a vacuum": -1050.4, "ωB97M-V SMD solvation": 977.4, "B3LYP-D4 nuclear motion, with spin and symmetry": 31.5, "total with no outer waters": -41.5, "ωB97M-V change to the model with outer waters": 30.0, "total with 12 outer waters": -11.5}, "species": [{"species": "[La(SO₄)(H₂O)₈]⁺", "spin": "singlet", "coordination_number": 9, "shape": "capped square antiprismatic", "bonds_to_the_centre": [{"donor": "sulfuryl O of SO₄", "B3LYP-D4_lengths_Å": [2.635], "ωB97M-V_bond_orders": [0.28]}, {"donor": "H₂O", "B3LYP-D4_lengths_Å": [2.623, 2.624, 2.656, 2.657, 2.659, 2.66, 2.669, 2.676], "ωB97M-V_bond_orders": [0.27, 0.27, 0.25, 0.24, 0.24, 0.24, 0.24, 0.23]}], "ωB97M-V_charges_e": {"La": 1.7, "SO₄": -1.59, "H₂O, on average": 0.11}, "most_positive_proton": {"on": "O", "ωB97M-V_charge_e": 0.426, "B3LYP-D4_bond_length_Å": 0.97}, "ωB97M-V_levels_eV": {"highest filled": -9.874, "lowest empty": 0.319}, "ωB97M-V_dipole_D": 30.3, "ωB97M-V_SMD_solvation_energy_kJ_per_mol": -649.0, "B3LYP-D4_zero_point_energy_kJ_per_mol": 545.1, "symmetry_number": 4, "searched": {"relaxations by the learned potential": 1320, "constitutions ranked by DFT": 139, "forms that DFT began to relax": 32}, "other_forms": [{"form": "[La(SO₄)(H₂O)₇]⁺", "spin": "singlet", "shape": "capped square antiprismatic", "donors": {"sulfuryl O of SO₄": 2, "H₂O": 7}, "free_energy_above_it_with_no_outer_waters_kJ_per_mol": {"ωB97M-V": -17.1, "PBE0-D3(BJ)": -12.7, "r²SCAN-D4": -13.0, "LC-ωPBE-D3(BJ)": -18.2}}, {"form": "[La(SO₄)(H₂O)₇]⁺", "spin": "singlet", "shape": "square antiprismatic", "donors": {"sulfuryl O of SO₄": 1, "H₂O": 7}, "free_energy_above_it_with_no_outer_waters_kJ_per_mol": {"ωB97M-V": -6.8, "PBE0-D3(BJ)": -9.1, "r²SCAN-D4": -3.8, "LC-ωPBE-D3(BJ)": -11.8}}], "forms_compared_with_outer_waters": {"about": "Each is from its own search, and as DFT left it. Their free energies are by ωB97M-V and B3LYP-D4's vibrations, since the learned potential's were in doubt here.", "forms": [{"form": "[La(SO₄)(H₂O)₈]⁺", "spin": "singlet", "shape": "capped square antiprismatic", "donors": {"sulfuryl O of SO₄": 1, "H₂O": 8}, "free_energy_kJ_per_mol": 0}, {"form": "[La(SO₄)(H₂O)₇]⁺", "spin": "singlet", "shape": "capped square antiprismatic", "donors": {"sulfuryl O of SO₄": 2, "H₂O": 7}, "free_energy_kJ_per_mol": 10}]}, "its_clusters_with_outer_waters": [{"hydrogen_bonds_given_to_the_outer_waters": 13, "hydrogen_bonds_taken_from_them": 9, "ωB97M-V_charge_on_them_e": 0.3, "B3LYP-D4_bonds_to_the_centre_Å": {"sulfuryl O of SO₄": [2.513], "H₂O": [2.657, 2.659, 2.66, 2.674, 2.682, 2.707, 2.74, 2.767]}, "ωB97M-V_chemical_potential_less_that_with_no_outer_waters_kJ_per_mol": -16.2}]}, {"species": "SO₄²⁻", "spin": "singlet", "ωB97M-V_most_negative_donor's_charge_e": -1.14, "ωB97M-V_levels_eV": {"highest filled": -9.054, "lowest empty": 1.174}, "ωB97M-V_dipole_D": 0.01, "ωB97M-V_SMD_solvation_energy_kJ_per_mol": -984.4, "B3LYP-D4_zero_point_energy_kJ_per_mol": 39.5, "symmetry_number": 12, "searched": {"relaxations by the learned potential": 176, "constitutions ranked by DFT": 1, "forms that DFT began to relax": 1}, "its_clusters_with_outer_waters": [{"hydrogen_bonds_given_to_the_outer_waters": 0, "hydrogen_bonds_taken_from_them": 10, "ωB97M-V_charge_on_them_e": -0.57, "ωB97M-V_chemical_potential_less_that_with_no_outer_waters_kJ_per_mol": -30.4}, {"hydrogen_bonds_given_to_the_outer_waters": 0, "hydrogen_bonds_taken_from_them": 9, "ωB97M-V_charge_on_them_e": -0.55, "ωB97M-V_chemical_potential_less_that_with_no_outer_waters_kJ_per_mol": -24.2}, {"hydrogen_bonds_given_to_the_outer_waters": 0, "hydrogen_bonds_taken_from_them": 10, "ωB97M-V_charge_on_them_e": -0.57, "ωB97M-V_chemical_potential_less_that_with_no_outer_waters_kJ_per_mol": -30.1}]}, {"species": "[La(SO₄)₂(H₂O)₇]⁻", "spin": "singlet", "coordination_number": 9, "shape": "capped square antiprismatic", "bonds_to_the_centre": [{"donor": "sulfuryl O of SO₄", "B3LYP-D4_lengths_Å": [2.528, 2.553], "ωB97M-V_bond_orders": [0.37, 0.34]}, {"donor": "H₂O", "B3LYP-D4_lengths_Å": [2.647, 2.665, 2.681, 2.684, 2.695, 2.697, 2.699], "ωB97M-V_bond_orders": [0.25, 0.23, 0.23, 0.24, 0.23, 0.23, 0.23]}], "ωB97M-V_charges_e": {"La": 1.61, "SO₄, on average": -1.58, "H₂O, on average": 0.08}, "most_positive_proton": {"on": "O", "ωB97M-V_charge_e": 0.425, "B3LYP-D4_bond_length_Å": 0.97}, "ωB97M-V_levels_eV": {"highest filled": -9.749, "lowest empty": 0.426}, "ωB97M-V_dipole_D": 33.04, "ωB97M-V_SMD_solvation_energy_kJ_per_mol": -625.1, "B3LYP-D4_zero_point_energy_kJ_per_mol": 536.2, "symmetry_number": 1, "searched": {"relaxations by the learned potential": 616, "constitutions ranked by DFT": 64, "forms that DFT began to relax": 18}, "other_forms": [{"form": "[La(SO₄)₂(H₂O)₆]⁻", "spin": "singlet", "shape": "capped square antiprismatic", "donors": {"sulfuryl O of SO₄": 3, "H₂O": 6}, "free_energy_above_it_with_no_outer_waters_kJ_per_mol": {"ωB97M-V": -7.0, "PBE0-D3(BJ)": -4.8, "r²SCAN-D4": -4.0, "LC-ωPBE-D3(BJ)": -8.8}}, {"form": "[La(SO₄)₂(H₂O)₅]⁻", "spin": "singlet", "shape": "capped trigonal prismatic", "donors": {"sulfuryl O of SO₄": 2, "H₂O": 5}, "free_energy_above_it_with_no_outer_waters_kJ_per_mol": {"ωB97M-V": -2.2, "PBE0-D3(BJ)": -12.9, "r²SCAN-D4": 0.2, "LC-ωPBE-D3(BJ)": -13.0}}], "B3LYP-D4_harmonic_wavenumbers_cm⁻¹": "25 29 37 49 68 72 77 85 88 96 102 111 121 124 132 134 137 143 148 153 165 175 185 193 204 209 215 226 234 234 242 257 294 305 312 313 328 336 343 390 408 424 425 428 446 451 460 485 523 543 580 582 582 588 603 606 716 775 813 854 877 948 953 994 1001 1032 1041 1119 1131 1574 1577 1587 1592 1593 1603 1615 3237 3252 3353 3413 3515 3752 3764 3812 3813 3814 3814 3815 3831 3842", "B3LYP-D4_atoms_Å": "La 0.000 0.000 0.000; O 1.705 -1.794 -0.629; S 2.555 -1.927 -1.863; O 3.195 -0.592 -2.106; O 1.659 -2.259 -3.002; O 3.576 -2.961 -1.664; O 0.539 -0.185 2.463; S 0.178 0.568 3.715; O -1.302 0.486 3.887; O 0.871 -0.020 4.868; O 0.578 1.993 3.526; O 2.563 0.785 0.276; O 0.144 2.479 0.918; O 1.017 1.079 -2.256; O -0.935 -2.378 0.809; O -1.856 1.384 -1.319; O -2.276 0.274 1.395; O -0.811 -1.488 -2.098; H 3.014 0.397 -0.506; H 2.676 1.744 0.192; H 0.307 2.429 1.899; H -0.679 2.979 0.814; H 1.858 0.586 -2.409; H 0.479 0.923 -3.046; H -1.269 -2.831 0.018; H -1.716 -2.252 1.373; H -2.750 1.009 -1.272; H -1.688 1.515 -2.265; H -2.760 1.087 1.182; H -2.026 0.363 2.354; H -1.284 -0.979 -2.773; H 0.013 -1.813 -2.540", "forms_compared_with_outer_waters": {"about": "Each is from its own search, and as DFT left it. Their free energies are by ωB97M-V and the learned potential's vibrations, and are unsure by about 10 kJ/mol. ", "forms": [{"form": "[La(SO₄)₂(H₂O)₇]⁻", "spin": "singlet", "shape": "capped square antiprismatic", "donors": {"sulfuryl O of SO₄": 2, "H₂O": 7}, "free_energy_kJ_per_mol": 0}, {"form": "[La(SO₄)₂(H₂O)₆]⁻", "spin": "singlet", "shape": "capped square antiprismatic", "donors": {"sulfuryl O of SO₄": 3, "H₂O": 6}, "free_energy_kJ_per_mol": 0}]}, "its_clusters_with_outer_waters": [{"hydrogen_bonds_given_to_the_outer_waters": 9, "hydrogen_bonds_taken_from_them": 12, "ωB97M-V_charge_on_them_e": -0.16, "B3LYP-D4_bonds_to_the_centre_Å": {"sulfuryl O of SO₄": [2.565, 2.614], "H₂O": [2.595, 2.652, 2.693, 2.696, 2.726, 2.73, 2.733]}, "ωB97M-V_chemical_potential_less_that_with_no_outer_waters_kJ_per_mol": -23.5}], "the_first_cluster's_B3LYP-D4_atoms_Å": "La 0.000 0.000 0.000; O 2.108 -1.462 -0.502; S 3.020 -1.514 -1.695; O 3.317 -0.094 -2.076; O 2.278 -2.182 -2.801; O 4.249 -2.235 -1.366; O 0.629 0.080 2.485; S 0.068 0.566 3.786; O -1.281 -0.067 3.954; O 0.954 0.165 4.886; O -0.080 2.040 3.710; O 2.371 1.328 0.267; O -0.435 2.490 0.939; O 0.854 1.287 -2.247; O -0.452 -2.399 0.880; O -2.054 0.775 -1.488; O -2.297 0.019 1.405; O -0.357 -1.676 -2.128; H 2.917 0.939 -0.445; H 2.192 2.241 -0.036; H -0.204 2.482 1.894; H -1.403 2.670 0.932; H 1.741 0.892 -2.396; H 0.308 1.032 -3.022; H -1.130 -2.863 0.340; H -0.668 -2.577 1.830; H -2.796 0.154 -1.310; H -1.859 0.688 -2.436; H -2.695 0.922 1.366; H -2.076 -0.117 2.356; H -0.660 -1.140 -2.890; H 0.532 -2.004 -2.400; O 3.707 0.869 -4.629; H 3.645 0.536 -3.703; H 3.503 1.814 -4.567; O 2.894 -1.500 2.174; H 2.190 -0.845 2.373; H 2.759 -1.653 1.215; O 1.672 -2.597 4.480; H 1.482 -1.679 4.769; H 2.167 -2.462 3.644; O -0.961 -2.826 3.526; H -0.043 -2.907 3.876; H -1.203 -1.902 3.752; O 1.590 -0.880 -5.162; H 1.818 -1.404 -4.360; H 2.274 -0.173 -5.151; O -3.131 2.622 1.370; H -3.896 3.063 0.972; H -3.082 2.911 2.322; O -2.241 -3.367 -1.038; H -1.587 -2.873 -1.583; H -2.937 -2.695 -0.866; O -3.826 -1.138 -0.499; H -3.418 -0.848 0.352; H -4.784 -1.050 -0.384; O -2.623 3.191 3.949; H -3.067 2.495 4.484; H -1.699 2.859 3.888; O 1.222 3.712 -0.905; H 0.570 3.478 -0.208; H 1.073 3.011 -1.574; O -3.414 0.920 5.373; H -4.192 0.447 5.040; H -2.647 0.502 4.916; O -0.704 0.147 -4.225; H 0.097 -0.210 -4.703; H -1.320 0.457 -4.905"}], "run_times": ["a search by a learned potential (OrbMol-v2, with a cheap continuum), with single points by B3LYP-D4 in C-PCM water in PySCF (30 atoms): 480 s on 16 vCPUs (AMD EPYC).", "relaxation of the likeliest forms by B3LYP-D4 in C-PCM water, in PySCF, 3 runs (18 to 24 atoms): 201 to 1,581 s each on 8 vCPUs (AMD EPYC).", "a search by a learned potential (OrbMol-v2, with a cheap continuum), with single points and forces by B3LYP-D4 in C-PCM water in PySCF, 3 runs (30 to 35 atoms): 967 to 1,163 s each on 16 vCPUs (AMD EPYC, Intel Xeon).", "relaxation of the likeliest forms by B3LYP-D4 in C-PCM water, in PySCF, 6 runs (27 to 35 atoms): 389 to 2,080 s each on 16 vCPUs (AMD EPYC, Intel Xeon).", "a search by a learned potential (OrbMol-v2, with a cheap continuum and a closed-shell stand-in for the centre), with single points by B3LYP-D4 in C-PCM water in PySCF (30 atoms): 681 s on 16 vCPUs (AMD EPYC).", "a search by a learned potential (OrbMol-v2, with a cheap continuum and a closed-shell stand-in for the centre), with single points and forces by B3LYP-D4 in C-PCM water in PySCF, 3 runs (27 to 32 atoms): 842 to 1,943 s each on 16 vCPUs (AMD EPYC).", "a search by a learned potential (OrbMol-v2, with a cheap continuum), with single points by B3LYP-D4 in C-PCM water in PySCF, 2 runs (3 to 5 atoms): 18 to 42 s each on 8 vCPUs (AMD EPYC).", "relaxation of the likeliest forms by B3LYP-D4 in C-PCM water, in PySCF, 2 runs (3 to 5 atoms): 17 to 28 s each on 4 vCPUs (AMD EPYC).", "vibrations by B3LYP-D4 in C-PCM water, in PySCF, 2 runs (3 to 5 atoms): 5 to 33 s each on 4 vCPUs (AMD EPYC).", "def2-TZVPD single points in PySCF, in four functionals in SMD water, and in ωB97M-V also in C-PCM and a vacuum, 9 runs (3 to 24 atoms): 11 to 1,050 s each on 4 vCPUs (AMD EPYC).", "def2-TZVPD single points in PySCF, in four functionals in SMD water, and in ωB97M-V also in C-PCM and a vacuum, 12 runs (23 to 30 atoms): 628 to 1,598 s each on 8 vCPUs (AMD EPYC, Intel Xeon).", "vibrations by B3LYP-D4 in C-PCM water, in PySCF, 5 runs (26 to 30 atoms): 1,162 to 1,642 s each on 16 vCPUs (AMD EPYC).", "a search of outer waters by a learned potential (OrbMol-v2, with a cheap continuum), 7 runs (41 to 68 atoms): 677 to 1,820 s each on 32 vCPUs (AMD EPYC, Intel Xeon).", "relaxation with outer waters by B3LYP-D4 in C-PCM water, in PySCF, 8 runs (63 to 68 atoms): 812 to 2,467 s each on 32 vCPUs (AMD EPYC, Intel Xeon).", "a search of outer waters by a learned potential (OrbMol-v2, with a cheap continuum), with a closed-shell stand-in for the centre, 4 runs (63 to 68 atoms): 1,942 to 2,664 s each on 32 vCPUs (AMD EPYC).", "def2-TZVPD single points in PySCF, in three functionals in SMD water, 2 runs (63 to 66 atoms): 1,312 to 1,383 s each on 32 vCPUs (AMD EPYC, Intel Xeon).", "vibrations with outer waters by B3LYP-D4 in C-PCM water, in PySCF, 17 runs (41 to 68 atoms): 1,433 to 4,300 s each on 32 vCPUs (AMD EPYC, Intel Xeon).", "relaxation with outer waters by B3LYP-D4 in C-PCM water, in PySCF, 3 runs (41 atoms): 546 to 850 s each on 16 vCPUs (AMD EPYC, Intel Xeon).", "def2-TZVPD single points in PySCF, in three functionals in SMD water, 3 runs (41 atoms): 486 to 652 s each on 16 vCPUs (AMD EPYC).", "def2-TZVPD single points in PySCF, in four functionals in SMD water, and in ωB97M-V also in C-PCM and a vacuum, 2 runs (32 to 35 atoms): 891 to 963 s each on 16 vCPUs (AMD EPYC).", "vibrations by B3LYP-D4 in C-PCM water, in PySCF, 2 runs (29 to 32 atoms): 1,185 to 2,003 s each on 32 vCPUs (AMD EPYC).", "def2-TZVPD single points in PySCF, in three functionals in SMD water, 2 runs (65 to 68 atoms): 1,310 to 1,354 s each on 60 vCPUs (Intel Xeon)."]}